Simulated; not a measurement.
{"formula": "Sr2Fe2O5", "space_group": "Pbam", "property": "altermagnetism and spin splitting", "method": {"name": "r²SCAN+U (U = 2.5 eV on Fe)", "program": "dft", "known_error": "Its classing of a given order agreed with a second analysis for all 137 antiferromagnets in our tests, so it is as sure as the calculated order and structure."}, "notes": ["The remaining notes are on the crystal's structure and ground state.", "In our tests on oxides, the gap in r²SCAN with a U missed measured ones by 0.5 eV on average, and was about as often too wide as too narrow.", "r²SCAN+U can choose the wrong magnetic order, or give one to a crystal that really has none."], "structure": {"cell": {"a": 5.613, "b": 11.023, "c": 3.774}, "sites": [["Sr", "4g", 0.2212, 0.1281, 0], ["Fe", "4h", 0.25, 0.8697, 0.5], ["O", "2b", 0, 0, 0.5], ["O", "4g", 0.1891, 0.4018, 0], ["O", "4h", 0.0397, 0.7363, 0.5]], "relaxed_in": "r²SCAN+U (U = 2.5 eV on Fe)", "starting_structure": "a guess, made by putting other elements into another crystal's structure, and relaxing or resizing it with learned potentials"}, "values": {"is_altermagnet": false, "largest_spin_moment_within_a_sphere_μB": 3.72, "best_other_order_less_best_altermagnet_meV_per_magnetic_atom": -142}, "measured": ["Measured on Sr2Fe2O5 (Pnma): ordered moment 4.5 μB (for Fe, 77 K)."], "ground_state": {"method": "r²SCAN+U", "program": "dft", "energy_above_hull_meV_per_atom": 9, "magnetic_order": "antiferromagnetic"}, "notes_on_the_results": {"notes": ["In the calculated order, spins are opposed in all of the Fe–Fe pairs at 3.77 Å and in all at 3.85 Å. The real crystal's pattern can be another.", "It isn't an altermagnet, since a translation takes one spin's atoms to the other's, which makes the two spins' bands the same at every k-point. Of the orders that were searched, the best altermagnet lies 142 meV per Fe higher. That compares the best order of each sort on the structure and k-points of the search's rougher runs, and so leaves out what each gains by relaxing.", "The remaining notes are on the crystal's structure and ground state.", "The crystal lies 9 meV per atom above another structure of this formula, one from the Materials Project in space group Pbcm."]}}